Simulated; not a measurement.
{"formula": "Ba2DySbO6", "space_group": "Fm-3m", "property": "point defect", "of": {"defect": "Dy on Ba's site"}, "method": {"name": "HSE06 supercell at one k-point, with the atoms held where r²SCAN left them after a search in PBEsol, and corrected for its size, with the 4f electrons of Dy held in the core, as many as Dy³⁺ has", "program": "VASP 6.6.1, with our DFT code for the band gap and the permittivities, and pydefect 0.10.1 for the correction", "known_error": "This sort of defect wasn't checked systematically, but donors' levels deeper than 0.1 eV were 0.3 eV from measured ones on average, and anion vacancies' 0.5 eV; any level at which the 4f shell of Dy gains or loses an electron is missing, and so is any charge that needs one."}, "notes": ["This Dy has its usual valence at a charge of +1, so at −1 and −3 the last electrons may be trapped on the host's atoms beside it. Only the nearest neighbours are listed, so longer bonds may be left out.", "The remaining notes are on the crystal's structure and ground state.", "Dy is calculated as trivalent, with its 4f electrons held in the core, so their moment and levels are left out. Its PAW file is pslibrary's, regenerated with an added f projector that was set by agreement with VASP.", "The gap in r²SCAN is usually too narrow, but the 4f levels that are left out, above all Pr's and Tb's, can really lie inside a wide gap, and make the real one narrower still.", "The ground state's values with spin–orbit coupling are our DFT code's without it, plus the changes that VASP finds in r²SCAN, since our DFT code can't add it with our PAW files that hold 4f electrons in the core."], "caution": "Some of these results are doubtful; see the notes after them.", "structure": {"cell": {"a": 8.434}, "sites": [["Ba", "8c", 0.25, 0.25, 0.25], ["Dy", "4a", 0, 0, 0], ["Sb", "4b", 0.5, 0.5, 0.5], ["O", "24e", 0.2639, 0, 0]], "relaxed_in": "r²SCAN", "starting_structure": "a measured one from the Crystallography Open Database"}, "values": {"host_band_gap_eV": 5.64, "stable_charges": [1, -1, -3], "transition_levels": [{"charges": "+1/-1", "above_valence_band_eV": 4.22, "below_conduction_band_eV": 1.42}, {"charges": "-1/-3", "above_valence_band_eV": 4.51, "below_conduction_band_eV": 1.13}]}, "ground_state": {"method": "r²SCAN", "program": "our DFT code", "energy_above_hull_meV_per_atom": 0, "magnetic_order_without_4f_moments": "none"}, "notes_on_the_results": {"notes": ["Charges from +1 to −3 were calculated, in a supercell of 60 atoms whose images lie 10.3 Å apart. There, at one mean-value k-point, away from Γ, VASP relaxed 18 defect structures with PBEsol, and then, with r²SCAN, the best at each charge that the defect held. A relaxation stops, often at its first step in the second functional, once it is predicted to gain under 4 meV more in the first or 8 meV in the second, and that gain is counted. One that runs out of steps may have up to 50 meV left. The size correction (after Kumagai and Oba) uses a static permittivity of 22.", "VASP then ran HSE06 on six of the defect's structures and on the perfect cell, with the atoms held. Those are the states that were stable in r²SCAN or might become so, and the hybrid hasn't tested any other charge. The valence-band top is the perfect cell's highest level, moved by r²SCAN's step from its k-point to the true top, and the gap of 5.6 eV is HSE06's by our DFT code. These values leave out spin–orbit coupling, which hardly changes the ground state's gap. The 4f electrons of Dy are held in the core, so any band edge, level or trapping that they would bring is left out.", "As the Fermi level rises through the gap, the defect's charge goes from +1 to −1, then −3. (+1/−1) lies 4.22 eV above the valence-band top and 1.42 eV below the conduction-band bottom. It takes more than one electron at once (negative U), and there the charge 0 lies 0.60 eV higher. (−1/−3) lies 4.51 eV above the valence-band top and 1.13 eV below the conduction-band bottom. It takes more than one electron at once (negative U), and there the charge −2 lies 0.62 eV higher.", "Counting from the valence-band top, the study from r²SCAN's energies, in the same gap, has (+1/−1) at 4.24 eV; (−1/−3) at 4.57 eV.", "At a charge of +1, it has 6 O at 2.30 to 2.49 Å, where Ba had 12 O at 2.98 Å (of which 6 O are now 3.35 to 3.59 Å away), and lies 0.6 Å off the site. At a charge of −1, it has 7 O at 2.05 to 2.69 Å, where Ba had 12 O at 2.98 Å (of which 5 O are now 3.40 to 3.73 Å away), and lies 0.5 Å off the site, and one O atom has moved 1.5 Å towards the defect's site. At a charge of −3, it has 7 O at 2.08 to 2.58 Å, where Ba had 12 O at 2.98 Å (of which 5 O are now 3.53 to 3.95 Å away), and lies 0.6 Å off the site, and one O atom has moved 1.6 Å towards the defect's site.", "At a charge of −3 at least one starting structure didn't settle, or rearranged the whole cell, and is left out.", "In the study in r²SCAN, the last two electrons at a charge of −3 leave the spin as it was, and this Dy's bonds about as long. So they may be a pair that the perfect crystal would trap too, which wasn't calculated, and that charge may not be the defect's own. HSE06 often makes so wide a gap too narrow, by a few tenths of an eV or, in the widest, by over 2 eV, so levels may lie further from one edge or both than is given, and one just inside the true gap may be missed."]}, "run_times": {"this_property": ["Our DFT code, r²SCAN single point (10 atoms, 4×4×4 k-mesh): 7 s on 4 vCPUs (Intel Xeon Platinum 8488C).", "Our DFT code, HSE06 single point with band energies (10 atoms, 4×4×4 k-mesh, bands at 1 k-point): 17 s on 16 vCPUs (Intel Xeon).", "Our DFT code, r²SCAN single point with band energies (10 atoms, 5×5×5 k-mesh, bands at 4 k-points): 6 s on 4 vCPUs (Intel Xeon).", "Our DFT code, r²SCAN DFPT Γ-point phonons, permittivity and Born charges with their ground state (10 atoms, 4×4×4 k-mesh, 4×4×4 k-mesh for the field's response in a reduced basis, 8×8×8 k-mesh for the sum of the electric susceptibility): 5.1 min on 4 vCPUs (Intel Xeon 6975P-C).", "pydefect, finite-size charge corrections, 32 runs: 2 to 3 s each on 4 vCPUs (AMD EPYC), summing to 74 s.", "Its runs, timed or not, include those on the perfect crystal, and the semilocal search for the defect's structures."]}}